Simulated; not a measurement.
{"material": "amorphous SiO₂/largely crystalline HfO₂ with an oxide layer of 75% Zr and 25% Pr", "family": "dipole layers between amorphous silica and largely crystalline hafnia", "design": {"dopant": "Pr", "codopant": "Zr", "share": 75}, "added_cations_1e14_per_cm2": {"Pr": 1.81, "Zr": 5.44}, "method": "Learned potentials made this structure. NEP89 quenched the two films, and PET-MAD relaxed them, and then, with every mass set to 25 u, melted the middle of the stack at 5000 K, held it at 3200 K for 4.5 ps, cooled it to 1400 K in 9 ps and then to 100 K, and relaxed it. r²SCAN in our DFT code at 500 eV (PAW, Γ point, dipole correction) then relaxed it for up to 12 steps, towards 0.12 eV/Å. Atoms tagged 0 stayed where the potentials put them, and those tagged 2 moved as one body. The undoped stacks' and crystalline oxides' values were calculated beforehand in our DFT code, with the same PAW files. A threshold shift is the vacuum step of a blank, which is the same stack with a layer of HfO₂, less this stack's. The learned potential is poor for open 4f shells, so it melted La in place of Pr, and only the DFT relaxation tells the two apart. There Pr is trivalent, with its 4f electrons held in the core, so their levels are left out of the gap.", "check_against_measurements": "This method missed its check: for six elements, differences between mean shifts were 0.32 V off, where 0.25 was allowed and predicting no change gives 0.44. That supports a large change's direction, and not its size. The other quantities are unchecked. No measured shift was compared for Pr. No measured shift was compared for Zr.", "limits": "There is no silicon channel, gate metal or fixed charge, and the layer was put at the interface by hand. The potentials have no explicit long-range electrostatics. PET-MAD's energies favour large dipoles more than r²SCAN's do, so it probably exaggerates differences between layers. The slab's free faces can set its gap. The melt's height is fixed by an assumed volume for each oxide, which the added thickness mostly repeats.", "note": "This is one small glass. Its step scatters from glass to glass by 0.6 to 1.2 V, depending on the layer, so only the mean of many is a prediction. A state's shares are as our DFT code divides it among the atoms, and another division would give other shares.", "caution": "Some of these results are doubtful; see the notes after them.", "zero_of_the_shifts": "The blank only adds HfO₂ to HfO₂, which should shift nothing, yet its vacuum step lies 0.26 ± 0.05 V from that of the stack with no layer, for an unknown cause. So the zero of these shifts is unsure by about that much, and those from the blank were mostly more negative than the measured ones.", "threshold_shift_of_all_cells_V": {"mean": -0.261, "standard_error": 0.068, "cells": 128, "mean_from_the_stack_with_no_layer": 0.004}, "r2SCAN": {"vacuum_step_hafnia_less_silica_eV": -1.342, "slab_gap_eV": 4.269, "highest_filled_state_shares": {"O": 0.95, "Si": 0.0, "Hf": 0.05, "Pr": 0.0, "Zr": 0.0}, "lowest_empty_state_shares": {"O": 0.32, "Si": 0.02, "Hf": 0.08, "Pr": 0.0, "Zr": 0.58}, "threshold_shift_V": -0.266, "largest_force_left_eV_per_angstrom": 0.079, "dopants": {"Pr": {"effective_coordination_number": 5.33, "oxygen_bond_angstrom": 2.415, "share_of_its_oxygens_on_Si": 0.33, "share_of_its_oxygens_on_Hf": 0.67}, "Zr": {"effective_coordination_number": 5.24, "oxygen_bond_angstrom": 2.081, "share_of_its_oxygens_on_Si": 0.56, "share_of_its_oxygens_on_Hf": 0.48}}, "Si_O_Si_bridges": 37, "oxygens_on_one_Si": 22, "O_O_bonds": 0}, "structure_from_the_learned_potentials": {"cell_angstrom": [10.5, 10.5, 29.0], "elements": "O O O Si O Si O Si O O O Si Si O Si O Si O O Si O O O Si Si O O O Si Si O Si O Si O Si O Si O Si O O Si O Si O O O O Si O O O O O O O O O O Si O Si O Si O O O O O Si O Hf Hf O Hf O O O O O O Hf O Hf Hf O Hf O Hf O O O O O Hf Hf Hf O O Hf O Hf O O O O Hf Hf O O O Hf O O O Hf O O Hf O O O Hf O O O O O O Hf O Hf O O O Hf O O Hf O O Hf O O O O O Pr O O O Zr O Zr O Zr Zr O O O Zr O Zr O Pr O", "tags": "11101001101000111110100100000011100101010110010010110101001111001000111022211212212212111122111211121212112121212212112221222121211121221212122111111111111111111111111", "positions_angstrom": [[2.422, 5.727, 9.73], [4.3, 2.282, 11.241], [0.815, 10.281, 13.079], [3.048, 6.274, 8.376], [5.708, 6.086, 10.076], [3.704, 4.766, 5.911], [3.866, 1.414, 7.421], [4.693, 0.663, 11.304], [9.918, 6.404, 18.984], [5.513, 8.206, 5.296], [6.35, 7.24, 13.33], [8.765, 9.824, 6.229], [5.03, 0.634, 8.238], [2.208, 0.648, 5.472], [1.992, 5.776, 11.254], [9.468, 9.502, 9.427], [5.752, 7.273, 8.985], [8.432, 8.681, 11.826], [8.276, 1.627, 9.857], [8.962, 6.721, 6.42], [4.593, 5.248, 13.998], [8.94, 5.704, 7.7], [10.147, 10.12, 5.384], [2.531, 2.204, 16.863], [7.987, 1.631, 8.215], [7.657, 6.452, 5.449], [0.04, 3.918, 8.857], [5.44, 9.821, 7.347], [5.764, 9.775, 5.74], [8.961, 4.293, 8.496], [1.442, 9.572, 10.145], [8.616, 2.08, 11.403], [0.349, 1.236, 8.984], [3.611, 1.467, 5.821], [2.461, 5.691, 5.308], [7.773, 4.435, 15.894], [8.666, 0.412, 7.419], [9.356, 5.707, 10.919], [1.766, 6.825, 7.555], [0.448, 10.1, 8.989], [6.324, 6.992, 7.494], [8.457, 4.613, 10.022], [2.867, 2.974, 11.524], [6.371, 1.542, 8.288], [6.106, 6.777, 5.888], [7.394, 3.008, 12.026], [8.414, 3.063, 7.566], [5.112, 5.533, 5.485], [2.271, 7.166, 11.958], [1.471, 6.856, 5.946], [6.941, 8.329, 9.585], [8.791, 1.155, 12.761], [4.819, 0.511, 5.144], [2.283, 2.477, 12.947], [8.879, 8.308, 6.825], [4.681, 0.203, 9.742], [3.632, 4.993, 7.531], [3.628, 3.132, 5.498], [7.631, 6.74, 17.936], [10.158, 2.603, 11.179], [7.098, 9.356, 16.213], [5.102, 2.632, 13.856], [1.202, 9.896, 5.891], [1.726, 8.403, 5.411], [8.48, 8.449, 10.201], [1.096, 9.805, 7.495], [4.09, 7.516, 8.574], [7.354, 10.024, 5.412], [9.346, 7.058, 10.053], [2.017, 2.807, 10.19], [0.483, 2.633, 9.764], [10.402, 6.494, 5.678], [4.08, 9.458, 23.422], [9.337, 9.453, 23.434], [5.226, 0.705, 23.856], [2.123, 6.798, 16.18], [6.403, 4.862, 16.609], [0.3, 2.453, 22.037], [2.103, 5.794, 18.044], [5.552, 5.957, 22.037], [5.223, 4.208, 23.851], [7.03, 7.717, 20.188], [4.076, 5.955, 23.421], [8.082, 2.453, 21.851], [8.495, 1.769, 16.66], [1.418, 0.705, 22.319], [9.331, 4.04, 19.57], [5.311, 3.803, 18.02], [10.276, 7.093, 13.789], [0.283, 4.686, 18.28], [0.303, 9.455, 22.039], [8.078, 5.957, 21.85], [1.449, 0.806, 20.242], [2.826, 1.027, 17.912], [6.849, 4.236, 20.094], [1.412, 7.704, 22.315], [8.363, 7.557, 13.448], [7.966, 2.469, 19.698], [1.004, 8.296, 16.988], [2.786, 0.71, 23.794], [3.054, 6.264, 19.719], [10.48, 7.7, 23.849], [8.102, 5.843, 19.724], [5.222, 7.706, 23.852], [4.175, 6.593, 16.502], [9.954, 1.123, 15.57], [8.041, 0.706, 23.812], [9.576, 7.646, 17.333], [4.077, 2.455, 23.424], [7.021, 0.704, 20.242], [2.825, 5.952, 21.832], [9.064, 1.286, 18.505], [1.414, 4.203, 22.316], [2.831, 9.466, 21.834], [8.41, 8.497, 15.693], [5.558, 9.458, 22.042], [2.409, 2.449, 19.689], [7.149, 0.367, 15.591], [2.783, 4.206, 23.79], [9.334, 2.451, 23.434], [0.298, 5.952, 22.034], [1.659, 7.572, 20.233], [8.037, 7.706, 23.807], [6.668, 4.206, 22.333], [10.479, 4.202, 23.851], [6.833, 2.506, 17.981], [2.83, 2.453, 21.833], [3.973, 8.001, 18.918], [2.783, 7.707, 23.784], [7.542, 2.982, 15.135], [7.902, 9.495, 19.673], [1.45, 3.047, 17.79], [9.332, 5.951, 23.433], [10.248, 3.468, 13.793], [8.036, 4.204, 23.807], [8.086, 9.463, 21.851], [5.529, 7.311, 17.862], [10.484, 0.702, 23.854], [4.243, 2.924, 19.409], [6.672, 0.706, 22.336], [8.33, 5.596, 14.921], [5.557, 2.455, 22.043], [6.667, 7.706, 22.334], [8.416, 5.867, 12.23], [2.915, 7.865, 14.602], [0.064, 5.946, 16.512], [9.612, 9.041, 18.804], [4.946, 5.64, 18.889], [6.071, 5.05, 12.012], [2.066, 2.025, 15.339], [0.396, 5.347, 11.384], [6.052, 0.528, 12.155], [6.829, 1.654, 13.618], [1.621, 4.307, 20.103], [4.734, 7.156, 14.582], [3.613, 10.234, 12.054], [10.409, 5.247, 14.493], [1.966, 9.182, 12.002], [6.933, 9.362, 17.858], [3.011, 4.588, 11.878], [9.045, 3.858, 16.856], [0.384, 1.565, 13.892], [3.867, 3.202, 16.575], [3.452, 3.579, 14.427], [5.794, 8.428, 15.922], [1.809, 9.461, 18.967], [1.956, 5.107, 14.967]]}, "structure_after_r2SCAN": {"cell_angstrom": [10.5, 10.5, 29.0], "elements": "O O O Si O Si O Si O O O Si Si O Si O Si O O Si O O O Si Si O O O Si Si O Si O Si O Si O Si O Si O O Si O Si O O O O Si O O O O O O O O O O Si O Si O Si O O O O O Si O Hf Hf O Hf O O O O O O Hf O Hf Hf O Hf O Hf O O O O O Hf Hf Hf O O Hf O Hf O O O O Hf Hf O O O Hf O O O Hf O O Hf O O O Hf O O O O O O Hf O Hf O O O Hf O O Hf O O Hf O O O O O Pr O O O Zr O Zr O Zr Zr O O O Zr O Zr O Pr O", "tags": "11101001101000111110100100000011100101010110010010110101001111001000111022211212212212111122111211121212112121212212112221222121211121221212122111111111111111111111111", "positions_angstrom": [[2.384, 5.692, 9.692], [4.216, 2.193, 11.125], [0.661, 10.534, 13.023], [3.048, 6.274, 8.376], [5.719, 6.134, 10.071], [3.704, 4.766, 5.911], [3.866, 1.414, 7.421], [4.586, 0.59, 11.279], [9.666, 6.934, 18.577], [5.513, 8.206, 5.296], [6.265, 7.522, 13.09], [8.765, 9.824, 6.229], [5.03, 0.634, 8.238], [2.208, 0.648, 5.472], [2.029, 5.835, 11.22], [9.452, 9.537, 9.298], [5.739, 7.301, 8.967], [8.354, 8.916, 11.65], [8.303, 1.659, 9.833], [8.962, 6.721, 6.42], [4.382, 5.736, 13.757], [8.94, 5.704, 7.7], [10.147, 10.12, 5.384], [2.355, 2.737, 16.582], [7.987, 1.631, 8.215], [7.657, 6.452, 5.449], [0.04, 3.918, 8.857], [5.44, 9.821, 7.347], [5.764, 9.775, 5.74], [8.961, 4.293, 8.496], [1.345, 9.523, 10.236], [8.583, 2.216, 11.34], [0.374, 1.218, 8.988], [3.611, 1.467, 5.821], [2.461, 5.691, 5.308], [7.585, 4.897, 15.618], [8.666, 0.412, 7.419], [9.357, 5.823, 10.883], [1.766, 6.825, 7.555], [0.473, 10.08, 9.003], [6.324, 6.992, 7.494], [8.512, 4.678, 10.031], [2.853, 2.979, 11.393], [6.371, 1.542, 8.288], [6.106, 6.777, 5.888], [7.314, 3.171, 11.812], [8.414, 3.063, 7.566], [5.112, 5.533, 5.485], [2.426, 7.202, 11.883], [1.471, 6.856, 5.946], [6.905, 8.394, 9.501], [8.644, 1.371, 12.74], [4.819, 0.511, 5.144], [2.157, 2.568, 12.772], [8.879, 8.308, 6.825], [4.685, 0.125, 9.724], [3.632, 4.993, 7.531], [3.628, 3.132, 5.498], [7.356, 7.276, 17.538], [10.175, 2.628, 11.163], [6.841, 9.847, 15.844], [4.976, 3.168, 13.51], [1.202, 9.896, 5.891], [1.726, 8.403, 5.411], [8.443, 8.541, 10.07], [1.096, 9.805, 7.495], [4.09, 7.516, 8.574], [7.354, 10.024, 5.412], [9.313, 7.147, 9.999], [2.032, 2.878, 10.047], [0.491, 2.627, 9.723], [10.402, 6.494, 5.678], [3.794, 10.062, 23.022], [9.05, 10.057, 23.034], [4.94, 1.309, 23.456], [1.832, 7.282, 15.747], [6.182, 5.356, 16.24], [0.014, 3.057, 21.638], [1.857, 6.334, 17.634], [5.266, 6.561, 21.637], [4.936, 4.812, 23.451], [6.806, 8.325, 19.788], [3.79, 6.559, 23.021], [7.796, 3.058, 21.451], [8.323, 2.239, 16.363], [1.132, 1.309, 21.92], [9.069, 4.591, 19.22], [5.112, 4.381, 17.72], [10.241, 7.604, 13.54], [0.034, 5.204, 17.908], [0.017, 10.059, 21.639], [7.792, 6.561, 21.45], [1.147, 1.392, 19.848], [2.657, 1.566, 17.628], [6.555, 4.828, 19.646], [1.126, 8.308, 21.916], [8.254, 7.946, 13.327], [7.694, 3.043, 19.333], [0.764, 8.789, 16.586], [2.5, 1.314, 23.395], [2.759, 6.85, 19.314], [10.194, 8.304, 23.449], [7.841, 6.441, 19.327], [4.936, 8.31, 23.453], [3.9, 7.182, 16.043], [9.837, 1.49, 15.461], [7.754, 1.31, 23.413], [9.359, 8.134, 16.945], [3.791, 3.059, 23.024], [6.699, 1.292, 19.861], [2.539, 6.556, 21.432], [8.727, 1.684, 18.239], [1.128, 4.807, 21.917], [2.545, 10.07, 21.434], [8.161, 8.995, 15.318], [5.272, 10.062, 21.642], [2.169, 3.017, 19.346], [6.96, 0.876, 15.302], [2.497, 4.81, 23.39], [9.048, 3.055, 23.034], [0.011, 6.556, 21.634], [1.375, 8.161, 19.824], [7.751, 8.31, 23.407], [6.382, 4.81, 21.933], [10.193, 4.806, 23.452], [6.603, 3.048, 17.614], [2.544, 3.057, 21.433], [3.651, 8.602, 18.456], [2.497, 8.311, 23.385], [7.375, 3.459, 14.828], [7.668, 10.129, 19.258], [1.226, 3.575, 17.45], [9.046, 6.555, 23.033], [10.048, 3.748, 13.629], [7.75, 4.808, 23.407], [7.8, 10.067, 21.451], [5.223, 7.901, 17.447], [10.198, 1.306, 23.454], [3.998, 3.519, 19.068], [6.386, 1.31, 21.936], [8.197, 6.076, 14.698], [5.27, 3.06, 21.643], [6.381, 8.31, 21.934], [8.491, 6.036, 12.239], [2.6, 8.414, 14.17], [-0.139, 6.396, 16.104], [9.353, 9.56, 18.365], [4.66, 6.259, 18.487], [6.088, 5.27, 12.083], [1.893, 2.482, 15.087], [0.401, 5.503, 11.435], [5.907, 0.581, 12.213], [6.63, 1.995, 13.419], [1.363, 4.895, 19.715], [4.486, 7.67, 14.111], [3.513, 10.163, 12.04], [10.218, 5.611, 14.041], [1.789, 9.189, 12.197], [6.636, 9.86, 17.471], [3.02, 4.599, 11.818], [8.846, 4.316, 16.583], [0.248, 1.844, 13.716], [3.659, 3.751, 16.268], [3.245, 4.016, 14.11], [5.536, 8.973, 15.462], [1.53, 10.04, 18.538], [1.741, 5.532, 14.534]]}, "notes_on_the_results": {"known_limit": "Where our DFT code holds a lanthanide's 4f shell in the core, it uses pslibrary's PAW files with an added f projector. That projector was set by agreement with VASP, so a repeat in VASP isn't wholly independent. "}, "run_times": ["melt and quench of 2 cells with the learned potential PET-MAD, 64 runs (167 atoms): 2,138 to 7,939 s each on 4 vCPUs (AMD EPYC, Intel Xeon).", "r²SCAN relaxation in our DFT code, 128 runs (167 atoms): 136 to 1,283 s each on 16 vCPUs (AMD EPYC, Intel Xeon).", "HSE06 single point in our DFT code, 4 runs (167 atoms): 531 to 1,352 s each on 16 vCPUs (AMD EPYC, Intel Xeon)."]}